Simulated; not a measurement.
{"formula": "AlSb", "crystal": "AlSb", "space_group": "F-43m", "property": "how much a point defect lowers the lattice thermal conductivity", "of": {"defect": "P on Al's site", "site": "4a (0, 0, 0)", "charge": 1, "unpaired_electrons": 1, "guest's_distance_from_that_site_in_r²SCAN_Å": 0.01, "masses_amu": {"P": 31.0, "Al": 27.0}, "1e20_per_cm3_as_percent_of_the_atoms": 0.3}, "series": ["Defects on Al's site in AlSb, at a charge of +1, as scatterers of heat", "P on Al's site in AlSb, at each charge, as a scatterer of heat", "P on Al's site in different crystals, at a charge of +1, as a scatterer of heat"], "method": {"programs": "VASP 6.6.1 for the forces, phono3py 4.13 for three-phonon scattering and the Boltzmann equation, FourPhonon 1.3 for four-phonon scattering, and our own scripts for the sum over the three lowest branches, isotope scattering (by Tamura's formula), relaxations, force constants and T-matrix", "steps": ["The defect's spin and starting structure were taken from a separate search of ours in VASP, among several structures. By that search's energies in r²SCAN+rVV10, set against HSE06's band edges, this is its stable charge for Fermi levels from 0.33 to 0.77 eV above the valence-band top, in a gap of 1.76 eV.", "It was relaxed in r²SCAN in supercells of 64 and 216 sites, and from r²SCAN's structure in HSE06 and in PBEsol in 64, each at that method's own lattice constants, in a uniform background charge, with its spin held. Since one k-point can distort a defect in the small supercell, r²SCAN relaxed it there with 4 symmetric ones, and the force that one alone then leaves was taken out of the other two methods' relaxations. Its distances and stretching constants are given for the large supercell in r²SCAN, and for the small one in the other two. ", "In each of those, force constants were calculated for the guest and its first neighbours, and for any far-moved or spin-bearing atoms and their neighbours, by moves of ±0.02 Å, with symmetry used for equivalent atoms. In r²SCAN's small supercell that was done for the nearest 17 atoms, out to about the second neighbours, and every method takes the outer ones' part from there. HSE06 and PBEsol take the change from the small supercell to the large one from r²SCAN. Further out, to about 12 Å, the change in the force constants comes from the defect's strain and the pure crystal's third-order constants.", "Each phonon's rate of scattering is the T-matrix's, which holds to all orders for one defect in an endless crystal (after Mingo and others, 2010). It's averaged over the defect's orientations, multiplied by the concentration, and added to the phonon's other rates. A rate that is given for a frequency is a weighted mean over the phonons within about 12% of it, each scaled to it as the fourth power (or within about 20% and as the square, for the pure crystal's). So near a sharp resonance it can be far from the rate at that very frequency. Mass and bonds interfere, so their separate parts don't add up to the whole. A resonance here is a frequency at which one scattering channel's phase shift rises through an odd multiple of π/2, where that channel scatters as strongly as it can. It may be sharp or very broad, and is counted only if the shift goes on by at least 0.1π before it falls back. The shifts are found with the crystal's spectrum smoothed over about 0.2% of its highest frequency, so a resonance that needs a sharper feature of that spectrum, such as a flat band's edge, isn't counted. In 200 tests on coarser grids of frequencies and wavevectors, 96% gave the same result within 3%. In the others the lowest resonance moved by up to 60%, or was found on only one grid.", "The pure crystal was relaxed in each method, at 0 K and with no thermal expansion. HSE06's was relaxed in r²SCAN with the hybrid's change in the forces and stress added, as found in a supercell of 64 atoms.", "Its harmonic force constants come from moving each atom by ±0.02 Å, in r²SCAN in a supercell of 216 atoms. HSE06's and PBEsol's are those, plus the method's own difference from r²SCAN in 64 atoms. Each supercell has one k-point, away from Γ, and a cutoff of 420 eV. The dipoles' long-range part has VASP's Born charges in PBEsol, and the electronic permittivity in r²SCAN from our DFT code. It's multiplied by 1.05 in HSE06 and 0.91 in PBEsol, as fitted to their distant force constants.", "Its third- and fourth-order constants were fitted to the forces in small, randomly shaken supercells, in r²SCAN and in PBEsol. HSE06 has no fit of its own. It takes r²SCAN's, with the third order multiplied by 1.04, the ratio of the two methods' cubic forces in one shaken supercell.", "The conductivity is the lattice's alone, with three-phonon, four-phonon and natural isotope scattering, and is a mean over directions unless one is named. Relaxation times were summed over a mesh of 29,791 wavevectors, except in the three lowest branches, which our own script summed over 6,000 distinct ones that crowd towards Γ. There the three- and four-phonon rates are interpolated, with the three-phonon ones near Γ calculated on meshes two and four times as fine. For longer waves than were calculated, both are taken to fall as the square of the frequency. What the full solution of the Boltzmann equation adds to the relaxation times' result was taken from a mesh of 9,261 wavevectors, and the tunnelling between branches was added."], "known_error": "This method missed our pass mark against measurements at 300 K. For 11 impurities that give few free carriers, r²SCAN's added thermal resistivity is typically off by a factor of 1.6, either way, where the mark was 1.5. The worst three are off by 2.5 to 3, and the conductivity itself typically by 22%. Of 21 pairs of their samples that differ clearly, 15 are in the right order. A twelfth impurity gave no result. It's much worse for dopants that give free carriers. For five in Si, 3C-SiC and GaN, the measured added resistivity is typically four times r²SCAN's, and can be far more, probably because the carriers' own scattering is left out. So these values aren't those of a crystal with that many free carriers. The change in the force constants is cut off beyond the nearest atoms, in every method alike. Against r²SCAN's own forces for a frozen sound wave, on ten dopants, that put the bonds' part of the scattering off by about 10% in the middle of the acoustic band, and by a typical factor of 1.5 (2.7 at worst) at the lowest frequencies tested, either way. Against published calculations of 12 defects, r²SCAN's added resistivity is within 40% for nine. For three shallow dopants it's about two to four times smaller than theirs, which we haven't explained."}, "results": {"r²SCAN": {"mean_conductivity_at_300_K_without_free_carriers_W_per_m_K": {"pure": 62.6, "1e17 per cm³": 62.4, "1e18 per cm³": 60.9, "1e19 per cm³": 50.6, "1e20 per cm³": 24.9, "1e21 per cm³": 7.76}, "defects_per_cm3_that_lower_it_by": {"a tenth": 4.3e+18, "half": 5.8e+19}, "with_1e20_defects_per_cm3": {"fall_at_300_K_percent": 60, "added_thermal_resistivity_at_300_K_m_K_per_kW": 24, "conductivity_at_300_K_with_part_of_the_scattering_W_per_m_K": {"the change of mass alone": 62.2, "the change of the bonds alone": 25.0}, "other_conductivities_W_per_m_K": {"at 200 K": {"pure": 104, "with_defects": 32.5}, "at 400 K": {"pure": 42.9, "with_defects": 20.3}, "at 600 K": {"pure": 25.1, "with_defects": 14.6}, "with boundaries that limit free paths to 20 nm, at 300 K": {"pure": 6.33, "with_defects": 4.58}, "with boundaries that limit free paths to 100 nm, at 300 K": {"pure": 17.9, "with_defects": 9.64}, "with boundaries that limit free paths to 1000 nm, at 300 K": {"pure": 42.6, "with_defects": 16.8}}, "below_which_half_of_the_heat_is_carried_by_relaxation_times_at_300_K": {"frequency_THz": {"pure": 1.9}, "free_path_nm": {"pure": 350}}, "mean_scattering_rates_of_phonons_at_300_K_per_ns": {"0.5 THz": {"by_the_defects": 0.18, "by_their_mass_alone": 7.3e-05, "by_their_bonds_alone": 0.18, "in_the_pure_crystal": 1.5}, "1 THz": {"by_the_defects": 4.6, "by_their_mass_alone": 0.0015, "by_their_bonds_alone": 4.6, "in_the_pure_crystal": 2.8}, "1.5 THz": {"by_the_defects": 75, "by_their_mass_alone": 0.016, "by_their_bonds_alone": 75, "in_the_pure_crystal": 8.6}, "2 THz": {"by_the_defects": 57, "by_their_mass_alone": 0.084, "by_their_bonds_alone": 56, "in_the_pure_crystal": 19}, "3 THz": {"by_the_defects": 35, "by_their_mass_alone": 0.089, "by_their_bonds_alone": 34, "in_the_pure_crystal": 14}}}, "lowest_resonance": "none up to 3.7 THz, below which over 90% of the pure crystal's heat is carried", "the_guest's_neighbours": [{"to": "1 Sb", "distance_Å": 2.67, "stretching_constant_eV_per_Å2": 3.3}, {"to": "3 Sb", "distance_Å": 2.69, "stretching_constant_eV_per_Å2": 2.7}], "Al's_neighbours_in_the_pure_crystal": [{"to": "4 Sb", "distance_Å": 2.68, "stretching_constant_eV_per_Å2": 5.0}], "principal_stiffnesses_against_moving_that_atom_alone_eV_per_Å2": {"P": [6.8, 6.8, 7.3], "Al in the pure crystal": [8.2, 8.2, 8.2]}}, "PBEsol": {"mean_conductivity_at_300_K_without_free_carriers_W_per_m_K": {"pure": 40.7, "1e17 per cm³": 40.6, "1e18 per cm³": 40.1, "1e19 per cm³": 36.1, "1e20 per cm³": 22.2, "1e21 per cm³": 8.3}, "defects_per_cm3_that_lower_it_by": {"a tenth": 8.5e+18, "half": 1.3e+20}, "with_1e20_defects_per_cm3": {"fall_at_300_K_percent": 46, "added_thermal_resistivity_at_300_K_m_K_per_kW": 21, "conductivity_at_300_K_with_part_of_the_scattering_W_per_m_K": {"the change of mass alone": 40.5, "the change of the bonds alone": 22.2}, "other_conductivities_W_per_m_K": {"at 200 K": {"pure": 68.7, "with_defects": 30.7}, "at 400 K": {"pure": 28.0, "with_defects": 17.3}, "at 600 K": {"pure": 16.6, "with_defects": 11.9}, "with boundaries that limit free paths to 20 nm, at 300 K": {"pure": 5.02, "with_defects": 3.95}, "with boundaries that limit free paths to 100 nm, at 300 K": {"pure": 12.2, "with_defects": 8.07}, "with boundaries that limit free paths to 1000 nm, at 300 K": {"pure": 25.9, "with_defects": 14.4}}, "below_which_half_of_the_heat_is_carried_by_relaxation_times_at_300_K": {"frequency_THz": {"pure": 1.3}, "free_path_nm": {"pure": 400}}, "mean_scattering_rates_of_phonons_at_300_K_per_ns": {"0.5 THz": {"by_the_defects": 0.16, "by_their_mass_alone": 9.1e-05, "by_their_bonds_alone": 0.16, "in_the_pure_crystal": 1.7}, "1 THz": {"by_the_defects": 3.9, "by_their_mass_alone": 0.0021, "by_their_bonds_alone": 3.9, "in_the_pure_crystal": 3.1}, "1.5 THz": {"by_the_defects": 63, "by_their_mass_alone": 0.032, "by_their_bonds_alone": 63, "in_the_pure_crystal": 17}, "2 THz": {"by_the_defects": 35, "by_their_mass_alone": 0.1, "by_their_bonds_alone": 34, "in_the_pure_crystal": 35}, "3 THz": {"by_the_defects": 12, "by_their_mass_alone": 0.038, "by_their_bonds_alone": 12, "in_the_pure_crystal": 35}}}, "lowest_resonance": "none up to 3.3 THz, below which over 90% of the pure crystal's heat is carried", "the_guest's_neighbours": [{"to": "4 Sb", "distance_Å": 2.67, "stretching_constant_eV_per_Å2": 3.3}], "Al's_neighbours_in_the_pure_crystal": [{"to": "4 Sb", "distance_Å": 2.67, "stretching_constant_eV_per_Å2": 5.0}], "principal_stiffnesses_against_moving_that_atom_alone_eV_per_Å2": {"P": [7.1, 7.2, 7.3], "Al in the pure crystal": [7.9, 7.9, 7.9]}}}, "structure": {"host": {"cell_in_Å": {"r²SCAN": {"a": 6.184}, "PBEsol": {"a": 6.169}}, "sites_in_r²SCAN": [["Al", "4a", 0.0, 0.0, 0.0], ["Sb", "4c", 0.25, 0.25, 0.25]], "starting_structure": "a measured one from the Crystallography Open Database"}, "the_guest's_place_in_r²SCAN_as_fractions_of_the_cell": [0.0, 0.001, 0.0], "nearby_atoms_in_r²SCAN_in_Å_from_the_guest_with_x_along_a_and_y_in_the_plane_of_a_and_b": [["P", 0.0, 0.0, 0.0], ["Sb", -1.54, -1.54, 1.55], ["Sb", 1.55, 1.55, 1.57], ["Sb", -1.57, 1.55, -1.54], ["Sb", 1.55, -1.57, -1.55], ["Al", 3.09, 3.09, -0.03], ["Al", -3.09, -3.09, -0.04], ["Al", 0.03, 3.09, -3.09], ["Al", 3.09, 0.03, -3.09], ["Al", -3.1, -0.04, -3.1], ["Al", 3.09, -0.05, 3.09], ["Al", 0.04, -3.1, 3.09], ["Al", -3.1, 0.04, 3.1], ["Al", -0.04, 3.1, 3.1], ["Al", 3.09, -3.11, 0.03], ["Al", -0.04, -3.11, -3.1], ["Al", -3.11, 3.1, 0.04]]}, "notes": {"on all the methods": ["These values are for this defect alone, spread at random, with no clusters or precipitates. The higher concentrations may be far more than the crystal can dissolve.", "A charged defect comes with free carriers or with other defects that balance its charge, and their own scattering is left out, as is any heat that carriers conduct. For a shallow dopant, the free carriers can scatter more than the dopant does.", "The charge's pull on the ions is included only within the supercell. In 16 tests in r²SCAN, carrying it on to 11 Å by Coulomb's law typically raised the added resistivity by about 10% (from −4 to +21%), so it's probably a little low here, unless other charges screen that pull. The rates at the lowest frequencies typically rose by half, and at most nearly threefold, while some others fell. In 56 more tests it moved the lowest resonance by over 10% in about a tenth, and at most by a factor of two.", "Scattering by the defect's spin, or by its hopping between equivalent distortions, is left out.", "In r²SCAN the defect has less symmetry in the small supercell than in the large one. So where HSE06 and PBEsol split neighbours or stiffnesses that are alike in r²SCAN, that's probably their small supercell's doing.", "Spin–orbit coupling is left out.", "In r²SCAN, the added resistivity at 1e20 per cm³ changes by 0.92% without the finest mesh of wavevectors, by relaxation times, and by 6.6% if the second neighbours' own force constants come from the strain alone.", "In the small supercell, one k-point leaves a force of up to 0.16 eV/Å in r²SCAN on the structure that was relaxed with several. So the defect feels its periodic images strongly there, and the other methods' differences from r²SCAN are less sure.", "The pure crystal's own force constants and scattering rates were calculated once beforehand, in 218 core-hours, which the runs below leave out.", "VASP prints its BRMIX warning once in a charged cell's first, rough run, since that starts from neutral atoms' density. That one is harmless."]}, "run_times": ["r²SCAN relaxation in VASP, 6 runs (64 to 216 atoms): 669 to 4,359 s each on 32 vCPUs (AMD EPYC).", "r²SCAN relaxation in VASP (64 atoms): 111 s on 16 vCPUs (AMD EPYC).", "r²SCAN force constants in VASP, 5 runs (64 atoms): 728 to 1,576 s each on 16 vCPUs (AMD EPYC, Intel Xeon).", "the change in the force constants, and the supercell's stability, 4 runs: 1 to 3 s each on 4 vCPUs (AMD EPYC, Intel Xeon).", "r²SCAN force constants in VASP, 3 runs (216 atoms): 3,171 to 5,100 s each on 32 vCPUs (AMD EPYC, Intel Xeon).", "the T-matrix, and the Boltzmann equation in phono3py, 3 runs: 285 to 460 s each on 16 vCPUs (AMD EPYC, Intel Xeon).", "the scattering's phase shifts, for any resonances, 3 runs: 67 to 92 s each on 16 vCPUs (AMD EPYC, Intel Xeon).", "HSE06 relaxation in VASP (64 atoms): 1,013 s on 32 vCPUs (AMD EPYC).", "HSE06 single point, with the orbitals' phases, in VASP (64 atoms): 408 s on 32 vCPUs (AMD EPYC).", "HSE06 force constants in VASP, 2 runs (64 atoms): 984 to 1,203 s each on 32 vCPUs (AMD EPYC, Intel Xeon).", "PBEsol relaxation in VASP (64 atoms): 510 s on 16 vCPUs (Intel Xeon).", "PBEsol force constants in VASP (64 atoms): 541 s on 16 vCPUs (Intel Xeon)."]}